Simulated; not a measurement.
{"material": "amorphous B₀.₆Si₀.₄O₁.₂₄N₀.₃₁ on 4H-SiC", "family": "amorphous insulators on GaN and silicon carbide", "design": {"channel": "4H-SiC", "host": "B", "guest": "Si", "share": 0.4, "nitrogen": 0.2}, "what": "one periodic stack of amorphous B₀.₆Si₀.₄O₁.₂₄N₀.₃₁ and 4H-SiC(0001), with two interfaces", "formula": "B29C120H24N17O68Si139", "method": "Quenched from the melt with the learned potential PET-MAD, and partly relaxed in r²SCAN with the channel's inner planes held. The barriers use this stack's line-up, HSE06 edges for the channel, and dielectric-dependent PBE0 edges for the vibrating glass. The channel is two mirrored halves, whose backs are capped with hydrogen and face each other across a gap.", "check_against_measurements": {"summary": "Barriers for holes were compared with 18 photoemission values from three groups, mostly of simple oxides on GaN. A change of insulator within one group's values was 0.63 eV off, against 1.03 eV for predicting no change, but among the metal oxides alone it was hardly better than predicting no change. Barriers for electrons failed the same check (1.6 eV off, no better than no change), and oxynitrides, the interface's own dipole and the other properties are unchecked.", "properties": {"barrier for holes": {"bar": "missed, with an error in a change of 0.63 eV, where 0.5 was allowed and predicting no change gives 1.03", "least_change_taken_as_resolved": "0.65 eV"}}, "failed": {"barrier for electrons": "an error in a change of 1.63 eV, against a bar of 0.50 and 1.60 for predicting no change"}}, "known_limit": "Against 12 measured cases on GaN and SiC, ten of this method's conduction edges were within about 0.8 eV, as often high as low. MgO's was about 3 eV too low, and that of an oxide of Al and Ti 1.5 eV too high. So a change in the barrier for electrons between insulators was no better than predicting none.", "caveats": ["By our own rule, a cell is partly crystallised if its cations' strongest Bragg peak is over half a perfect crystal's. Glassy ones have 0.15 to 0.4 of it, and some lie between.", "The hybrid's gaps of these glasses can miss those of real films by about 2 eV either way. Silica's is 9.9 eV against a measured 8.9 (Afanas'ev and Stesmans, 2000), and MgO's barriers on GaN are 2.3 eV for holes and 0.1 for electrons, against a measured 1.2 and 2.8 (Supardan and colleagues, 2019)."], "quench_ps": 13.8, "partly_crystallised": false, "strongest_bragg_peak_of_the_cations": 0.176, "barriers_ev": {"electrons": 2.538, "holes": 2.582}, "r2scan_gap_at_one_k_point_ev": 1.596, "largest_force_left_ev_angstrom": 0.086, "structure_from_learned_potential": {"lattice_angstrom": [[9.228, 5.328, 0.0], [-9.228, 5.328, 0.0], [0.0, 0.0, 45.991]], "sites_fractional": [["Si", 0.0039, 0.5037, 0.5945], ["Si", 0.1672, 0.833, 0.5948], ["Si", 0.9961, 0.0049, 0.596], ["Si", 0.1671, 0.3381, 0.5936], ["Si", 0.3351, 0.6684, 0.5942], ["Si", 0.3167, 0.1526, 0.598], ["Si", 0.5014, 0.4998, 0.5963], ["Si", 0.6757, 0.8421, 0.5967], ["Si", 0.4976, 0.9996, 0.596], ["Si", 0.6657, 0.3353, 0.5955], ["Si", 0.8316, 0.6669, 0.5968], ["Si", 0.8344, 0.1753, 0.594], ["C", 0.1682, 0.6692, 0.5809], ["C", 0.3326, 0.9994, 0.582], ["C", 0.1638, 0.1686, 0.5822], ["C", 0.3373, 0.5022, 0.5815], ["C", 0.5041, 0.8359, 0.5833], ["C", 0.4929, 0.3274, 0.5839], ["C", 0.6673, 0.6698, 0.5829], ["C", 0.834, 0.0066, 0.5813], ["C", 0.6634, 0.1676, 0.5822], ["C", 0.8349, 0.5027, 0.5822], ["C", 0.9983, 0.8355, 0.5836], ["C", 0.0011, 0.3375, 0.5804], ["Si", 0.1667, 0.6671, 0.5405], ["Si", 0.3336, 0.0005, 0.5411], ["Si", 0.1664, 0.1669, 0.5411], ["Si", 0.3346, 0.5003, 0.5407], ["Si", 0.5011, 0.8338, 0.5414], ["Si", 0.4979, 0.3314, 0.5419], ["Si", 0.6667, 0.6673, 0.5415], ["Si", 0.8335, 0.0011, 0.5408], ["Si", 0.6655, 0.1667, 0.541], ["Si", 0.8337, 0.5007, 0.5411], ["Si", 0.9991, 0.8334, 0.5416], ["Si", 0.0, 0.3339, 0.5402], ["C", 0.1667, 0.5, 0.5275], ["C", 0.3333, 0.8333, 0.5275], ["C", 0.1667, 1.0, 0.5275], ["C", 0.3333, 0.3333, 0.5275], ["C", 0.5, 0.6667, 0.5275], ["C", 0.5, 0.1667, 0.5275], ["C", 0.6667, 0.5, 0.5275], ["C", 0.8333, 0.8333, 0.5275], ["C", 0.6667, 1.0, 0.5275], ["C", 0.8333, 0.3333, 0.5275], ["C", 0.0, 0.6667, 0.5275], ["C", 0.0, 0.1667, 0.5275], ["Si", 0.1667, 0.5, 0.4864], ["Si", 0.3333, 0.8333, 0.4864], ["Si", 0.1667, 1.0, 0.4864], ["Si", 0.3333, 0.3333, 0.4864], ["Si", 0.5, 0.6667, 0.4864], ["Si", 0.5, 0.1667, 0.4864], ["Si", 0.6667, 0.5, 0.4864], ["Si", 0.8333, 0.8333, 0.4864], ["Si", 0.6667, 1.0, 0.4864], ["Si", 0.8333, 0.3333, 0.4864], ["Si", 0.0, 0.6667, 0.4864], ["Si", 0.0, 0.1667, 0.4864], ["C", 0.1667, 0.6667, 0.4727], ["C", 0.3333, 0.0, 0.4727], ["C", 0.1667, 0.1667, 0.4727], ["C", 0.3333, 0.5, 0.4727], ["C", 0.5, 0.8333, 0.4727], ["C", 0.5, 0.3333, 0.4727], ["C", 0.6667, 0.6667, 0.4727], ["C", 0.8333, 0.0, 0.4727], ["C", 0.6667, 0.1667, 0.4727], ["C", 0.8333, 0.5, 0.4727], ["C", 0.0, 0.8333, 0.4727], ["C", 0.0, 0.3333, 0.4727], ["Si", 0.1667, 0.6667, 0.4316], ["Si", 0.3333, 0.0, 0.4316], ["Si", 0.1667, 0.1667, 0.4316], ["Si", 0.3333, 0.5, 0.4316], ["Si", 0.5, 0.8333, 0.4316], ["Si", 0.5, 0.3333, 0.4316], ["Si", 0.6667, 0.6667, 0.4316], ["Si", 0.8333, 0.0, 0.4316], ["Si", 0.6667, 0.1667, 0.4316], ["Si", 0.8333, 0.5, 0.4316], ["Si", 0.0, 0.8333, 0.4316], ["Si", 0.0, 0.3333, 0.4316], ["C", 1.0, 0.5, 0.4181], ["C", 0.1667, 0.8333, 0.4181], ["C", 0.0, 0.0, 0.4181], ["C", 0.1667, 0.3333, 0.4181], ["C", 0.3333, 0.6667, 0.4181], ["C", 0.3333, 0.1667, 0.4181], ["C", 0.5, 0.5, 0.4181], ["C", 0.6667, 0.8333, 0.4181], ["C", 0.5, 1.0, 0.4181], ["C", 0.6667, 0.3333, 0.4181], ["C", 0.8333, 0.6667, 0.4181], ["C", 0.8333, 0.1667, 0.4181], ["Si", 1.0, 0.5, 0.3769], ["Si", 0.1667, 0.8333, 0.3769], ["Si", 0.0, 0.0, 0.3769], ["Si", 0.1667, 0.3333, 0.3769], ["Si", 0.3333, 0.6667, 0.3769], ["Si", 0.3333, 0.1667, 0.3769], ["Si", 0.5, 0.5, 0.3769], ["Si", 0.6667, 0.8333, 0.3769], ["Si", 0.5, 1.0, 0.3769], ["Si", 0.6667, 0.3333, 0.3769], ["Si", 0.8333, 0.6667, 0.3769], ["Si", 0.8333, 0.1667, 0.3769], ["C", 0.1667, 0.6667, 0.3632], ["C", 0.3333, 0.0, 0.3632], ["C", 0.1667, 0.1667, 0.3632], ["C", 0.3333, 0.5, 0.3632], ["C", 0.5, 0.8333, 0.3632], ["C", 0.5, 0.3333, 0.3632], ["C", 0.6667, 0.6667, 0.3632], ["C", 0.8333, 0.0, 0.3632], ["C", 0.6667, 0.1667, 0.3632], ["C", 0.8333, 0.5, 0.3632], ["C", 0.0, 0.8333, 0.3632], ["C", 0.0, 0.3333, 0.3632], ["H", 0.1667, 0.6667, 0.3399], ["H", 0.3333, 0.0, 0.3399], ["H", 0.1667, 0.1667, 0.3399], ["H", 0.3333, 0.5, 0.3399], ["H", 0.5, 0.8333, 0.3399], ["H", 0.5, 0.3333, 0.3399], ["H", 0.6667, 0.6667, 0.3399], ["H", 0.8333, 0.0, 0.3399], ["H", 0.6667, 0.1667, 0.3399], ["H", 0.8333, 0.5, 0.3399], ["H", 0.0, 0.8333, 0.3399], ["H", 0.0, 0.3333, 0.3399], ["Si", 0.9981, 0.5036, 0.9996], ["Si", 0.1649, 0.8388, 0.9996], ["Si", 0.9986, 0.0014, 0.0029], ["Si", 0.1677, 0.3311, 0.9997], ["Si", 0.3365, 0.6668, 0.9993], ["Si", 0.3272, 0.1679, 0.9985], ["Si", 0.5015, 0.5026, 0.0001], ["Si", 0.669, 0.8361, 0.0007], ["Si", 0.5026, 0.0138, 0.9965], ["Si", 0.6671, 0.3303, 0.0008], ["Si", 0.8299, 0.665, 0.0031], ["Si", 0.8312, 0.1625, 0.9993], ["C", 0.168, 0.6694, 0.0118], ["C", 0.3314, 0.0032, 0.0126], ["C", 0.1655, 0.1671, 0.0151], ["C", 0.3335, 0.4994, 0.0134], ["C", 0.5004, 0.8388, 0.0114], ["C", 0.4983, 0.3328, 0.0124], ["C", 0.6649, 0.6676, 0.0149], ["C", 0.8319, 0.0006, 0.0154], ["C", 0.6701, 0.168, 0.0143], ["C", 0.8324, 0.5002, 0.0149], ["C", 0.9971, 0.8321, 0.0145], ["C", 0.0, 0.335, 0.0114], ["Si", 0.1673, 0.6674, 0.0541], ["Si", 0.3335, 0.0009, 0.0539], ["Si", 0.167, 0.167, 0.0553], ["Si", 0.3335, 0.4997, 0.0546], ["Si", 0.5001, 0.8352, 0.0537], ["Si", 0.4991, 0.3327, 0.0542], ["Si", 0.6661, 0.6668, 0.0555], ["Si", 0.8325, 0.0003, 0.0555], ["Si", 0.6671, 0.1662, 0.0547], ["Si", 0.8331, 0.4995, 0.0554], ["Si", 0.9997, 0.8332, 0.0554], ["Si", 0.9996, 0.3334, 0.054], ["C", 0.1667, 0.5, 0.0683], ["C", 0.3333, 0.8333, 0.0683], ["C", 0.1667, 1.0, 0.0683], ["C", 0.3333, 0.3333, 0.0683], ["C", 0.5, 0.6667, 0.0683], ["C", 0.5, 0.1667, 0.0683], ["C", 0.6667, 0.5, 0.0683], ["C", 0.8333, 0.8333, 0.0683], ["C", 0.6667, 1.0, 0.0683], ["C", 0.8333, 0.3333, 0.0683], ["C", 0.0, 0.6667, 0.0683], ["C", 0.0, 0.1667, 0.0683], ["Si", 0.1667, 0.5, 0.1095], ["Si", 0.3333, 0.8333, 0.1095], ["Si", 0.1667, 1.0, 0.1095], ["Si", 0.3333, 0.3333, 0.1095], ["Si", 0.5, 0.6667, 0.1095], ["Si", 0.5, 0.1667, 0.1095], ["Si", 0.6667, 0.5, 0.1095], ["Si", 0.8333, 0.8333, 0.1095], ["Si", 0.6667, 1.0, 0.1095], ["Si", 0.8333, 0.3333, 0.1095], ["Si", 0.0, 0.6667, 0.1095], ["Si", 0.0, 0.1667, 0.1095], ["C", 0.1667, 0.6667, 0.1232], ["C", 0.3333, 0.0, 0.1232], ["C", 0.1667, 0.1667, 0.1232], ["C", 0.3333, 0.5, 0.1232], ["C", 0.5, 0.8333, 0.1232], ["C", 0.5, 0.3333, 0.1232], ["C", 0.6667, 0.6667, 0.1232], ["C", 0.8333, 0.0, 0.1232], ["C", 0.6667, 0.1667, 0.1232], ["C", 0.8333, 0.5, 0.1232], ["C", 0.0, 0.8333, 0.1232], ["C", 0.0, 0.3333, 0.1232], ["Si", 0.1667, 0.6667, 0.1643], ["Si", 0.3333, 0.0, 0.1643], ["Si", 0.1667, 0.1667, 0.1643], ["Si", 0.3333, 0.5, 0.1643], ["Si", 0.5, 0.8333, 0.1643], ["Si", 0.5, 0.3333, 0.1643], ["Si", 0.6667, 0.6667, 0.1643], ["Si", 0.8333, 0.0, 0.1643], ["Si", 0.6667, 0.1667, 0.1643], ["Si", 0.8333, 0.5, 0.1643], ["Si", 0.0, 0.8333, 0.1643], ["Si", 0.0, 0.3333, 0.1643], ["C", 1.0, 0.5, 0.1778], ["C", 0.1667, 0.8333, 0.1778], ["C", 0.0, 0.0, 0.1778], ["C", 0.1667, 0.3333, 0.1778], ["C", 0.3333, 0.6667, 0.1778], ["C", 0.3333, 0.1667, 0.1778], ["C", 0.5, 0.5, 0.1778], ["C", 0.6667, 0.8333, 0.1778], ["C", 0.5, 1.0, 0.1778], ["C", 0.6667, 0.3333, 0.1778], ["C", 0.8333, 0.6667, 0.1778], ["C", 0.8333, 0.1667, 0.1778], ["Si", 1.0, 0.5, 0.219], ["Si", 0.1667, 0.8333, 0.219], ["Si", 0.0, 0.0, 0.219], ["Si", 0.1667, 0.3333, 0.219], ["Si", 0.3333, 0.6667, 0.219], ["Si", 0.3333, 0.1667, 0.219], ["Si", 0.5, 0.5, 0.219], ["Si", 0.6667, 0.8333, 0.219], ["Si", 0.5, 1.0, 0.219], ["Si", 0.6667, 0.3333, 0.219], ["Si", 0.8333, 0.6667, 0.219], ["Si", 0.8333, 0.1667, 0.219], ["C", 0.1667, 0.6667, 0.2327], ["C", 0.3333, 0.0, 0.2327], ["C", 0.1667, 0.1667, 0.2327], ["C", 0.3333, 0.5, 0.2327], ["C", 0.5, 0.8333, 0.2327], ["C", 0.5, 0.3333, 0.2327], ["C", 0.6667, 0.6667, 0.2327], ["C", 0.8333, 0.0, 0.2327], ["C", 0.6667, 0.1667, 0.2327], ["C", 0.8333, 0.5, 0.2327], ["C", 0.0, 0.8333, 0.2327], ["C", 0.0, 0.3333, 0.2327], ["H", 0.1667, 0.6667, 0.256], ["H", 0.3333, 0.0, 0.256], ["H", 0.1667, 0.1667, 0.256], ["H", 0.3333, 0.5, 0.256], ["H", 0.5, 0.8333, 0.256], ["H", 0.5, 0.3333, 0.256], ["H", 0.6667, 0.6667, 0.256], ["H", 0.8333, 0.0, 0.256], ["H", 0.6667, 0.1667, 0.256], ["H", 0.8333, 0.5, 0.256], ["H", 0.0, 0.8333, 0.256], ["H", 0.0, 0.3333, 0.256], ["Si", 0.8112, 0.2971, 0.7102], ["B", 0.7064, 0.3201, 0.8395], ["O", 0.1702, 0.9207, 0.676], ["O", 0.1694, 0.059, 0.717], ["O", 0.8317, 0.5309, 0.917], ["O", 0.6632, 0.3019, 0.7164], ["O", 0.4794, 0.9845, 0.6315], ["O", 0.138, 0.8983, 0.915], ["O", 0.7386, 0.4638, 0.8373], ["N", 0.6987, 0.6735, 0.9141], ["O", 0.4554, 0.8424, 0.7284], ["O", 0.056, 0.5827, 0.8744], ["O", 0.1549, 0.175, 0.9222], ["O", 0.1693, 0.3612, 0.629], ["O", 0.4347, 0.3871, 0.8276], ["O", 0.8523, 0.8267, 0.7702], ["N", 0.6844, 0.3361, 0.9637], ["O", 0.6392, 0.0179, 0.8929], ["Si", 0.8484, 0.9949, 0.9508], ["Si", 0.1754, 0.5062, 0.6426], ["B", 0.1712, 0.6041, 0.8905], ["O", 0.4353, 0.7213, 0.6831], ["B", 0.1624, 0.7065, 0.8556], ["O", 0.878, 0.4994, 0.7945], ["B", 0.2275, 0.4327, 0.7309], ["O", 0.9434, 0.4036, 0.7319], ["O", 0.1493, 0.187, 0.6714], ["O", 0.3431, 0.0798, 0.7613], ["O", 0.1973, 0.5442, 0.914], ["O", 0.793, 0.1386, 0.7137], ["B", 0.8392, 0.8834, 0.7463], ["O", 0.6567, 0.4959, 0.6815], ["B", 0.4027, 0.7881, 0.7549], ["O", 0.2841, 0.726, 0.8763], ["Si", 0.2277, 0.9021, 0.7587], ["B", 0.3315, 0.5875, 0.6916], ["B", 0.8297, 0.5529, 0.8163], ["O", 0.5066, 0.84, 0.8517], ["N", 0.5138, 0.0604, 0.9619], ["B", 0.8144, 0.0297, 0.7031], ["N", 0.4236, 0.6794, 0.7708], ["O", 0.9771, 0.519, 0.9641], ["N", 0.8933, 0.9861, 0.9154], ["B", 0.3129, 0.1764, 0.7704], ["O", 0.8698, 0.6948, 0.8163], ["O", 0.7595, 0.8719, 0.8623], ["O", 0.3162, 0.6487, 0.6293], ["B", 0.8406, 0.9707, 0.6471], ["O", 0.2571, 0.4913, 0.806], ["O", 0.2984, 0.1788, 0.9633], ["B", 0.5753, 0.5192, 0.7661], ["O", 0.5255, 0.5317, 0.9643], ["O", 0.8692, 0.3639, 0.6776], ["O", 0.809, 0.6464, 0.6326], ["N", 0.278, 0.2691, 0.7791], ["B", 0.1591, 0.5234, 0.8243], ["O", 0.2026, 0.5084, 0.677], ["B", 0.5166, 0.0179, 0.6599], ["O", 0.2673, 0.7947, 0.9331], ["O", 0.1396, 0.8567, 0.9653], ["B", 0.5464, 0.706, 0.7888], ["O", 0.6356, 0.1398, 0.6677], ["Si", 0.0787, 0.8704, 0.8816], ["Si", 0.2802, 0.3347, 0.8118], ["B", 0.0305, 0.2766, 0.8401], ["O", 0.8312, 0.1297, 0.9637], ["N", 0.9844, 0.0237, 0.6336], ["O", 0.7485, 0.2649, 0.8163], ["Si", 0.4691, 0.8728, 0.8847], ["Si", 0.0211, 0.076, 0.8462], ["O", 0.1902, 0.6585, 0.8274], ["B", 0.1723, 0.9436, 0.7049], ["O", 0.5246, 0.4967, 0.6319], ["O", 0.991, 0.0079, 0.9676], ["N", 0.6843, 0.3564, 0.6329], ["O", 0.4072, 0.2921, 0.701], ["B", 0.2848, 0.5527, 0.7762], ["O", 0.35, 0.5352, 0.7171], ["B", 0.0101, 0.3978, 0.7564], ["Si", 0.8043, 0.8332, 0.8935], ["Si", 0.5776, 0.1293, 0.89], ["O", 0.0303, 0.5056, 0.6303], ["O", 0.825, 0.0141, 0.6738], ["O", 0.1776, 0.8511, 0.7253], ["Si", 0.6672, 0.6692, 0.9499], ["O", 0.4703, 0.7658, 0.9118], ["O", 0.4351, 0.9383, 0.6832], ["B", 0.5335, 0.5289, 0.8226], ["O", 0.6309, 0.8257, 0.8054], ["B", 0.8479, 0.3579, 0.797], ["O", 0.6375, 0.2422, 0.8627], ["O", 0.9304, 0.3206, 0.7801], ["B", 0.5908, 0.1943, 0.948], ["N", 0.8996, 0.7458, 0.8849], ["O", 0.3448, 0.6447, 0.9644], ["O", 0.1458, 0.8289, 0.8543], ["B", 0.0453, 0.0709, 0.9063], ["O", 0.1733, 0.8321, 0.6304], ["N", 0.8222, 0.9335, 0.7228], ["Si", 0.6684, 0.5008, 0.6465], ["O", 0.3162, 0.8262, 0.7695], ["O", 0.9159, 0.1514, 0.8505], ["O", 0.8345, 0.2035, 0.6291], ["B", 0.204, 0.9495, 0.647], ["B", 0.1846, 0.853, 0.9379], ["O", 0.5655, 0.625, 0.8441], ["O", 0.5961, 0.2235, 0.9184], ["B", 0.2045, 0.2166, 0.9503], ["Si", 0.7653, 0.2742, 0.6507], ["O", 0.7148, 0.8753, 0.6318], ["Si", 0.8229, 0.4911, 0.9509], ["O", 0.4123, 0.9944, 0.8838], ["N", 0.701, 0.8327, 0.9631], ["N", 0.2487, 0.0936, 0.6338], ["Si", 0.6209, 0.7981, 0.8411], ["O", 0.103, 0.867, 0.7819], ["O", 0.1642, 0.294, 0.7221], ["N", 0.5673, 0.5793, 0.7922], ["O", 0.8044, 0.6366, 0.9656], ["N", 0.5914, 0.4815, 0.7409], ["B", 0.811, 0.6364, 0.9049], ["B", 0.4439, 0.8352, 0.6986], ["Si", 0.9569, 0.8396, 0.7976], ["Si", 0.58, 0.3935, 0.7102], ["N", 0.1463, 0.2478, 0.8347], ["O", 0.9838, 0.9702, 0.8185], ["O", 0.0408, 0.4072, 0.8355], ["N", 0.0726, 0.0283, 0.8766], ["Si", 0.2323, 0.2167, 0.702], ["B", 0.1273, 0.1098, 0.6468], ["O", 0.1729, 0.313, 0.9642], ["Si", 0.3267, 0.6847, 0.9319], ["N", 0.1707, 0.4754, 0.7556]]}, "structure_after_r2scan": {"lattice_angstrom": [[9.228, 5.328, 0.0], [-9.228, 5.328, 0.0], [0.0, 0.0, 45.991]], "sites_fractional": [["Si", 0.0043, 0.5018, 0.5947], ["Si", 0.1672, 0.8306, 0.5946], ["Si", 0.9969, 0.0029, 0.5961], ["Si", 0.1674, 0.3365, 0.5939], ["Si", 0.3351, 0.6665, 0.5944], ["Si", 0.3178, 0.1511, 0.5979], ["Si", 0.5023, 0.4982, 0.5965], ["Si", 0.6758, 0.8402, 0.5967], ["Si", 0.4976, 0.9978, 0.5963], ["Si", 0.6671, 0.3337, 0.5957], ["Si", 0.832, 0.6649, 0.5968], ["Si", 0.8348, 0.1733, 0.5941], ["C", 0.1684, 0.6673, 0.5809], ["C", 0.333, 0.9976, 0.5819], ["C", 0.1645, 0.1676, 0.5822], ["C", 0.338, 0.5007, 0.5817], ["C", 0.504, 0.8344, 0.5836], ["C", 0.4942, 0.3263, 0.584], ["C", 0.6676, 0.6683, 0.5829], ["C", 0.8345, 0.0052, 0.5814], ["C", 0.6636, 0.1657, 0.5823], ["C", 0.8356, 0.5012, 0.5822], ["C", 0.9986, 0.8336, 0.5836], ["C", 0.0013, 0.3356, 0.5806], ["Si", 0.1667, 0.6667, 0.5405], ["Si", 0.3338, 0.0003, 0.5411], ["Si", 0.1665, 0.1669, 0.5412], ["Si", 0.3349, 0.5, 0.5409], ["Si", 0.5011, 0.8335, 0.5416], ["Si", 0.498, 0.331, 0.542], ["Si", 0.6666, 0.6671, 0.5416], ["Si", 0.8337, 0.001, 0.5409], ["Si", 0.6654, 0.1663, 0.5411], ["Si", 0.8341, 0.5005, 0.5412], ["Si", 0.999, 0.833, 0.5416], ["Si", 0.0001, 0.3336, 0.5403], ["C", 0.1667, 0.5, 0.5275], ["C", 0.3333, 0.8333, 0.5275], ["C", 0.1667, 1.0, 0.5275], ["C", 0.3333, 0.3333, 0.5275], ["C", 0.5, 0.6667, 0.5275], ["C", 0.5, 0.1667, 0.5275], ["C", 0.6667, 0.5, 0.5275], ["C", 0.8333, 0.8333, 0.5275], ["C", 0.6667, 1.0, 0.5275], ["C", 0.8333, 0.3333, 0.5275], ["C", 0.0, 0.6667, 0.5275], ["C", 0.0, 0.1667, 0.5275], ["Si", 0.1667, 0.5, 0.4864], ["Si", 0.3333, 0.8333, 0.4864], ["Si", 0.1667, 1.0, 0.4864], ["Si", 0.3333, 0.3333, 0.4864], ["Si", 0.5, 0.6667, 0.4864], ["Si", 0.5, 0.1667, 0.4864], ["Si", 0.6667, 0.5, 0.4864], ["Si", 0.8333, 0.8333, 0.4864], ["Si", 0.6667, 1.0, 0.4864], ["Si", 0.8333, 0.3333, 0.4864], ["Si", 0.0, 0.6667, 0.4864], ["Si", 0.0, 0.1667, 0.4864], ["C", 0.1667, 0.6667, 0.4727], ["C", 0.3333, 0.0, 0.4727], ["C", 0.1667, 0.1667, 0.4727], ["C", 0.3333, 0.5, 0.4727], ["C", 0.5, 0.8333, 0.4727], ["C", 0.5, 0.3333, 0.4727], ["C", 0.6667, 0.6667, 0.4727], ["C", 0.8333, 0.0, 0.4727], ["C", 0.6667, 0.1667, 0.4727], ["C", 0.8333, 0.5, 0.4727], ["C", 0.0, 0.8333, 0.4727], ["C", 0.0, 0.3333, 0.4727], ["Si", 0.1667, 0.6667, 0.4316], ["Si", 0.3333, 0.0, 0.4316], ["Si", 0.1667, 0.1667, 0.4316], ["Si", 0.3333, 0.5, 0.4316], ["Si", 0.5, 0.8333, 0.4316], ["Si", 0.5, 0.3333, 0.4316], ["Si", 0.6667, 0.6667, 0.4316], ["Si", 0.8333, 0.0, 0.4316], ["Si", 0.6667, 0.1667, 0.4316], ["Si", 0.8333, 0.5, 0.4316], ["Si", 0.0, 0.8333, 0.4316], ["Si", 0.0, 0.3333, 0.4316], ["C", 1.0, 0.5, 0.4181], ["C", 0.1667, 0.8333, 0.4181], ["C", 0.0, 0.0, 0.4181], ["C", 0.1667, 0.3333, 0.4181], ["C", 0.3333, 0.6667, 0.4181], ["C", 0.3333, 0.1667, 0.4181], ["C", 0.5, 0.5, 0.4181], ["C", 0.6667, 0.8333, 0.4181], ["C", 0.5, 1.0, 0.4181], ["C", 0.6667, 0.3333, 0.4181], ["C", 0.8333, 0.6667, 0.4181], ["C", 0.8333, 0.1667, 0.4181], ["Si", 1.0, 0.5, 0.3769], ["Si", 0.1667, 0.8333, 0.3769], ["Si", 0.0, 0.0, 0.3769], ["Si", 0.1667, 0.3333, 0.3769], ["Si", 0.3333, 0.6667, 0.3769], ["Si", 0.3333, 0.1667, 0.3769], ["Si", 0.5, 0.5, 0.3769], ["Si", 0.6667, 0.8333, 0.3769], ["Si", 0.5, 1.0, 0.3769], ["Si", 0.6667, 0.3333, 0.3769], ["Si", 0.8333, 0.6667, 0.3769], ["Si", 0.8333, 0.1667, 0.3769], ["C", 0.1667, 0.6667, 0.3632], ["C", 0.3333, 0.0, 0.3632], ["C", 0.1667, 0.1667, 0.3632], ["C", 0.3333, 0.5, 0.3632], ["C", 0.5, 0.8333, 0.3632], ["C", 0.5, 0.3333, 0.3632], ["C", 0.6667, 0.6667, 0.3632], ["C", 0.8333, 0.0, 0.3632], ["C", 0.6667, 0.1667, 0.3632], ["C", 0.8333, 0.5, 0.3632], ["C", 0.0, 0.8333, 0.3632], ["C", 0.0, 0.3333, 0.3632], ["H", 0.1667, 0.6667, 0.3399], ["H", 0.3333, 0.0, 0.3399], ["H", 0.1667, 0.1667, 0.3399], ["H", 0.3333, 0.5, 0.3399], ["H", 0.5, 0.8333, 0.3399], ["H", 0.5, 0.3333, 0.3399], ["H", 0.6667, 0.6667, 0.3399], ["H", 0.8333, 0.0, 0.3399], ["H", 0.6667, 0.1667, 0.3399], ["H", 0.8333, 0.5, 0.3399], ["H", 0.0, 0.8333, 0.3399], ["H", 0.0, 0.3333, 0.3399], ["Si", 0.9978, 0.5013, 0.9998], ["Si", 0.1646, 0.836, 0.9998], ["Si", 0.9988, 0.9994, 0.0029], ["Si", 0.1675, 0.3289, 0.9996], ["Si", 0.3348, 0.6632, 0.9997], ["Si", 0.3275, 0.1655, 0.9988], ["Si", 0.5009, 0.5004, 0.0003], ["Si", 0.6686, 0.8334, 0.0007], ["Si", 0.5017, 0.0117, 0.9968], ["Si", 0.6661, 0.3274, 0.0007], ["Si", 0.8298, 0.6625, 0.0033], ["Si", 0.8311, 0.1599, 0.9993], ["C", 0.1675, 0.6672, 0.0121], ["C", 0.3306, 0.0005, 0.0128], ["C", 0.1652, 0.1652, 0.0151], ["C", 0.333, 0.4969, 0.0137], ["C", 0.4997, 0.8358, 0.0113], ["C", 0.4982, 0.3311, 0.0124], ["C", 0.665, 0.6655, 0.015], ["C", 0.8318, 0.9983, 0.0154], ["C", 0.6701, 0.1655, 0.0144], ["C", 0.8319, 0.4978, 0.0149], ["C", 0.9969, 0.8302, 0.0144], ["C", 0.9998, 0.3328, 0.0113], ["Si", 0.1672, 0.667, 0.0541], ["Si", 0.333, 0.0003, 0.054], ["Si", 0.1668, 0.1666, 0.0552], ["Si", 0.3333, 0.4989, 0.0546], ["Si", 0.5001, 0.8346, 0.0536], ["Si", 0.4991, 0.3323, 0.0542], ["Si", 0.6661, 0.6665, 0.0555], ["Si", 0.8324, 0.9998, 0.0554], ["Si", 0.6674, 0.166, 0.0546], ["Si", 0.8329, 0.499, 0.0554], ["Si", 0.9995, 0.8328, 0.0553], ["Si", 0.9996, 0.3329, 0.0539], ["C", 0.1667, 0.5, 0.0683], ["C", 0.3333, 0.8333, 0.0683], ["C", 0.1667, 1.0, 0.0683], ["C", 0.3333, 0.3333, 0.0683], ["C", 0.5, 0.6667, 0.0683], ["C", 0.5, 0.1667, 0.0683], ["C", 0.6667, 0.5, 0.0683], ["C", 0.8333, 0.8333, 0.0683], ["C", 0.6667, 1.0, 0.0683], ["C", 0.8333, 0.3333, 0.0683], ["C", 0.0, 0.6667, 0.0683], ["C", 0.0, 0.1667, 0.0683], ["Si", 0.1667, 0.5, 0.1095], ["Si", 0.3333, 0.8333, 0.1095], ["Si", 0.1667, 1.0, 0.1095], ["Si", 0.3333, 0.3333, 0.1095], ["Si", 0.5, 0.6667, 0.1095], ["Si", 0.5, 0.1667, 0.1095], ["Si", 0.6667, 0.5, 0.1095], ["Si", 0.8333, 0.8333, 0.1095], ["Si", 0.6667, 1.0, 0.1095], ["Si", 0.8333, 0.3333, 0.1095], ["Si", 0.0, 0.6667, 0.1095], ["Si", 0.0, 0.1667, 0.1095], ["C", 0.1667, 0.6667, 0.1232], ["C", 0.3333, 0.0, 0.1232], ["C", 0.1667, 0.1667, 0.1232], ["C", 0.3333, 0.5, 0.1232], ["C", 0.5, 0.8333, 0.1232], ["C", 0.5, 0.3333, 0.1232], ["C", 0.6667, 0.6667, 0.1232], ["C", 0.8333, 0.0, 0.1232], ["C", 0.6667, 0.1667, 0.1232], ["C", 0.8333, 0.5, 0.1232], ["C", 0.0, 0.8333, 0.1232], ["C", 0.0, 0.3333, 0.1232], ["Si", 0.1667, 0.6667, 0.1643], ["Si", 0.3333, 0.0, 0.1643], ["Si", 0.1667, 0.1667, 0.1643], ["Si", 0.3333, 0.5, 0.1643], ["Si", 0.5, 0.8333, 0.1643], ["Si", 0.5, 0.3333, 0.1643], ["Si", 0.6667, 0.6667, 0.1643], ["Si", 0.8333, 0.0, 0.1643], ["Si", 0.6667, 0.1667, 0.1643], ["Si", 0.8333, 0.5, 0.1643], ["Si", 0.0, 0.8333, 0.1643], ["Si", 0.0, 0.3333, 0.1643], ["C", 1.0, 0.5, 0.1778], ["C", 0.1667, 0.8333, 0.1778], ["C", 0.0, 0.0, 0.1778], ["C", 0.1667, 0.3333, 0.1778], ["C", 0.3333, 0.6667, 0.1778], ["C", 0.3333, 0.1667, 0.1778], ["C", 0.5, 0.5, 0.1778], ["C", 0.6667, 0.8333, 0.1778], ["C", 0.5, 1.0, 0.1778], ["C", 0.6667, 0.3333, 0.1778], ["C", 0.8333, 0.6667, 0.1778], ["C", 0.8333, 0.1667, 0.1778], ["Si", 1.0, 0.5, 0.219], ["Si", 0.1667, 0.8333, 0.219], ["Si", 0.0, 0.0, 0.219], ["Si", 0.1667, 0.3333, 0.219], ["Si", 0.3333, 0.6667, 0.219], ["Si", 0.3333, 0.1667, 0.219], ["Si", 0.5, 0.5, 0.219], ["Si", 0.6667, 0.8333, 0.219], ["Si", 0.5, 1.0, 0.219], ["Si", 0.6667, 0.3333, 0.219], ["Si", 0.8333, 0.6667, 0.219], ["Si", 0.8333, 0.1667, 0.219], ["C", 0.1667, 0.6667, 0.2327], ["C", 0.3333, 0.0, 0.2327], ["C", 0.1667, 0.1667, 0.2327], ["C", 0.3333, 0.5, 0.2327], ["C", 0.5, 0.8333, 0.2327], ["C", 0.5, 0.3333, 0.2327], ["C", 0.6667, 0.6667, 0.2327], ["C", 0.8333, 0.0, 0.2327], ["C", 0.6667, 0.1667, 0.2327], ["C", 0.8333, 0.5, 0.2327], ["C", 0.0, 0.8333, 0.2327], ["C", 0.0, 0.3333, 0.2327], ["H", 0.1667, 0.6667, 0.256], ["H", 0.3333, 0.0, 0.256], ["H", 0.1667, 0.1667, 0.256], ["H", 0.3333, 0.5, 0.256], ["H", 0.5, 0.8333, 0.256], ["H", 0.5, 0.3333, 0.256], ["H", 0.6667, 0.6667, 0.256], ["H", 0.8333, 0.0, 0.256], ["H", 0.6667, 0.1667, 0.256], ["H", 0.8333, 0.5, 0.256], ["H", 0.0, 0.8333, 0.256], ["H", 0.0, 0.3333, 0.256], ["Si", 0.8169, 0.2901, 0.7106], ["B", 0.7134, 0.3013, 0.8394], ["O", 0.1707, 0.9141, 0.6756], ["O", 0.1772, 0.052, 0.717], ["O", 0.8319, 0.5258, 0.9171], ["O", 0.6717, 0.2996, 0.717], ["O", 0.4787, 0.9833, 0.6319], ["O", 0.1359, 0.8789, 0.9144], ["O", 0.7402, 0.4433, 0.8365], ["N", 0.6998, 0.6688, 0.9144], ["O", 0.4613, 0.8372, 0.7286], ["O", 0.049, 0.5709, 0.8735], ["O", 0.1576, 0.1681, 0.9223], ["O", 0.1699, 0.3589, 0.6294], ["O", 0.4395, 0.3747, 0.8281], ["O", 0.8494, 0.8186, 0.7706], ["N", 0.6845, 0.3328, 0.9635], ["O", 0.6359, 0.9966, 0.8943], ["Si", 0.8488, 0.9912, 0.9508], ["Si", 0.1751, 0.5036, 0.6429], ["B", 0.1603, 0.5948, 0.891], ["O", 0.4386, 0.7188, 0.683], ["B", 0.1606, 0.6942, 0.855], ["O", 0.8913, 0.4827, 0.7954], ["B", 0.2358, 0.4266, 0.7305], ["O", 0.9502, 0.3916, 0.7325], ["O", 0.1542, 0.1823, 0.6718], ["O", 0.3426, 0.0565, 0.762], ["O", 0.1807, 0.5399, 0.9159], ["O", 0.7938, 0.1295, 0.7143], ["B", 0.8419, 0.8777, 0.7465], ["O", 0.6617, 0.4926, 0.6816], ["B", 0.4038, 0.7729, 0.7544], ["O", 0.2768, 0.7148, 0.8772], ["Si", 0.2229, 0.8811, 0.7581], ["B", 0.3348, 0.5846, 0.6914], ["B", 0.8336, 0.5334, 0.8158], ["O", 0.5008, 0.8159, 0.8528], ["N", 0.5122, 0.0591, 0.9624], ["B", 0.818, 0.023, 0.7033], ["N", 0.4298, 0.6691, 0.7707], ["O", 0.9769, 0.5172, 0.9643], ["N", 0.896, 0.9806, 0.9154], ["B", 0.3179, 0.158, 0.7704], ["O", 0.8658, 0.6732, 0.8146], ["O", 0.7607, 0.8651, 0.8624], ["O", 0.3155, 0.6454, 0.6295], ["B", 0.8418, 0.9683, 0.6471], ["O", 0.265, 0.4796, 0.8061], ["O", 0.2987, 0.1749, 0.9636], ["B", 0.5774, 0.5084, 0.7663], ["O", 0.525, 0.5291, 0.9645], ["O", 0.8736, 0.3569, 0.678], ["O", 0.8097, 0.6437, 0.6326], ["N", 0.2917, 0.2579, 0.7786], ["B", 0.1681, 0.5123, 0.8246], ["O", 0.2037, 0.5075, 0.6773], ["B", 0.5185, 0.0156, 0.6603], ["O", 0.2844, 0.8027, 0.9348], ["O", 0.1372, 0.848, 0.9653], ["B", 0.5504, 0.6947, 0.7892], ["O", 0.6379, 0.1372, 0.6679], ["Si", 0.0771, 0.8574, 0.8812], ["Si", 0.2879, 0.3212, 0.8112], ["B", 0.039, 0.2631, 0.8396], ["O", 0.8308, 0.1256, 0.9637], ["N", 0.9858, 0.0221, 0.6338], ["O", 0.7606, 0.2474, 0.8169], ["Si", 0.4648, 0.855, 0.8853], ["Si", 0.0253, 0.0615, 0.846], ["O", 0.1952, 0.6464, 0.8275], ["B", 0.174, 0.9345, 0.7045], ["O", 0.526, 0.4932, 0.6322], ["O", 0.992, 0.0065, 0.9676], ["N", 0.6872, 0.3543, 0.6333], ["O", 0.4146, 0.2837, 0.7011], ["B", 0.2923, 0.5419, 0.7764], ["O", 0.3555, 0.5305, 0.7163], ["B", 0.0189, 0.3835, 0.7567], ["Si", 0.8052, 0.827, 0.8937], ["Si", 0.5809, 0.1132, 0.8903], ["O", 0.03, 0.5025, 0.6305], ["O", 0.8259, 0.0101, 0.6738], ["O", 0.1741, 0.8375, 0.7244], ["Si", 0.6664, 0.6654, 0.9501], ["O", 0.4613, 0.7431, 0.9119], ["O", 0.4401, 0.9364, 0.6839], ["B", 0.5395, 0.5164, 0.8231], ["O", 0.6307, 0.8126, 0.8064], ["B", 0.8605, 0.3408, 0.7976], ["O", 0.6448, 0.223, 0.8626], ["O", 0.941, 0.3035, 0.7803], ["B", 0.5934, 0.1892, 0.948], ["N", 0.8973, 0.7373, 0.8844], ["O", 0.3373, 0.6332, 0.965], ["O", 0.1434, 0.8165, 0.8534], ["B", 0.0482, 0.0638, 0.9064], ["O", 0.1733, 0.8266, 0.6301], ["N", 0.8288, 0.9261, 0.7223], ["Si", 0.6705, 0.498, 0.6467], ["O", 0.305, 0.7977, 0.768], ["O", 0.924, 0.1405, 0.8506], ["O", 0.8353, 0.1999, 0.6292], ["B", 0.2047, 0.9443, 0.6466], ["B", 0.1883, 0.8466, 0.9383], ["O", 0.5744, 0.6128, 0.8447], ["O", 0.6043, 0.2131, 0.918], ["B", 0.2051, 0.2123, 0.9504], ["Si", 0.7679, 0.2716, 0.6509], ["O", 0.7159, 0.8721, 0.6318], ["Si", 0.8232, 0.4876, 0.9509], ["O", 0.415, 0.9823, 0.8835], ["N", 0.7027, 0.8294, 0.9633], ["N", 0.2478, 0.0878, 0.6336], ["Si", 0.6213, 0.7836, 0.8418], ["O", 0.0965, 0.8449, 0.7808], ["O", 0.1746, 0.2872, 0.7223], ["N", 0.5687, 0.5667, 0.7927], ["O", 0.8027, 0.6316, 0.9656], ["N", 0.5984, 0.4782, 0.7407], ["B", 0.8093, 0.6293, 0.9047], ["B", 0.4491, 0.8321, 0.6989], ["Si", 0.9535, 0.8218, 0.7972], ["Si", 0.5868, 0.3888, 0.7103], ["N", 0.15, 0.2295, 0.8328], ["O", 0.9851, 0.9498, 0.8192], ["O", 0.0525, 0.3957, 0.8363], ["N", 0.0764, 0.0186, 0.8771], ["Si", 0.2399, 0.2095, 0.7019], ["B", 0.1289, 0.1063, 0.6469], ["O", 0.1737, 0.3091, 0.9641], ["Si", 0.3202, 0.6753, 0.9327], ["N", 0.1792, 0.4644, 0.7558]]}, "definitions": "The barrier for holes is the channel's valence edge less the insulator's, and that for electrons is the insulator's conduction edge less the channel's. By our own rule, the glass's valence edge passes over one filled level for every 20 anions, which in oxides usually puts it 0.2 to 0.7 eV under the highest, and with nitrogen can put it further. Its conduction edge passes over up to as many empty levels that are spread over fewer than ten atoms.", "run_times": ["r²SCAN and HSE06 on the channel's crystal (8 atoms): 8 s on 16 vCPUs (Intel Xeon).", "melt, quench and vibrations of the glass with PET-MAD, 6 runs (127 atoms): 1,060 to 2,580 s each on 4 vCPUs (AMD EPYC, Intel Xeon).", "r²SCAN relaxation of the glass in the DFT code, 6 runs (127 atoms): 140 to 562 s each on 16 vCPUs (AMD EPYC, Intel Xeon).", "levels of the glass in the DFT code, once with HSE06 and twice with dielectric-dependent PBE0, 6 runs (127 atoms): 195 to 533 s each on 16 vCPUs (AMD EPYC, Intel Xeon).", "melt and quench of the insulator on the channel with PET-MAD, 10 runs (301 atoms): 1,442 to 1,920 s each on 16 vCPUs (AMD EPYC).", "r²SCAN relaxation of the stack in the DFT code, 10 runs (397 atoms): 158 to 497 s each on 16 vCPUs (AMD EPYC, Intel Xeon)."]}